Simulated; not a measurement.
{"formula": "LuAl2", "space_group": "Fd-3m", "property": "relaxed structure and ground state", "method": {"name": "r²SCAN+D3", "program": "dft", "in_general": "The crystal is relaxed with density functional theory in a plane-wave PAW code, using r²SCAN+D3, with spin. That is r²SCAN, a meta-GGA functional, with the D3(BJ) correction for dispersion forces. DFT starts from a learned potential's guess (PET-MAD or PET-OMat) where that lies near the starting structure, and from the starting structure too where the guess goes far. A few collinear magnetic orders are tried wherever a moment survives, and the relaxation keeps the starting symmetry unless such an order lowers it. All this is at 0 K, for perfectly ordered crystals, without zero-point energy, spin–orbit coupling or a Hubbard U. D3 adds an attraction between pairs of atoms, whose strength goes by their elements and their numbers of neighbours. It is used with Becke–Johnson damping and without its three-body term. D4 has one, but its pair terms differ too, since they depend on charges and have other fitted numbers. In the binding between layers, chains or molecules, that difference outweighed the triples in about half of 38 crystals that we compared. For some elements the pairs' strength can change abruptly with the number of neighbours, which put steps of up to 75 meV per atom in the energies of their measured crystals as we scaled the cells. Such steps turned up with Cr, Mn, Fe, Co, Ni, Ge, Mo, Tc, Ru, Pd, In, Sn, W, Re, Tl and Pb, though seldom with some of them."}, "values": {"volume_Å3_per_atom": 18.74, "density_g_per_cm3": 6.76, "formation_energy_eV_per_atom": -0.551, "band_gap_eV": 0.0, "magnetic_order": "none"}, "structure": {"origin_choice": 2, "cell": {"a": 7.662}, "sites": [["Lu", "8a", 0.125, 0.125, 0.125], ["Al", "16d", 0.5, 0.5, 0.5]], "relaxed_in": "r²SCAN+D3", "starting_structure": "a calculated one from the Materials Project", "before_relaxation": {"space_group": "Fd-3m", "origin_choice": 2, "cell": {"a": 7.712}, "sites": [["Lu", "8a", 0.125, 0.125, 0.125], ["Al", "16d", 0.5, 0.5, 0.5]]}}, "notes_on_the_results": {"notes": ["Relaxed LuAl₂: space group Fd-3m, 6 atoms in the primitive cell, 18.74 Å³ per atom, 6.76 g/cm³", "Neighbours: Lu has 12 Al at 3.18 Å and 4 Lu at 3.32 Å. Al has 6 Al at 2.71 Å and 6 Lu at 3.18 Å [icosahedron].", "Formation energy: −0.551 eV per atom, from hcp Lu (space group P6_3/mmc, ferromagnetic in r²SCAN+D3, unlike the real metal; the moments lower it by about 25 meV per atom) and fcc Al (space group Fm-3m).", "Magnetism: no moments. No lower state came from starting with parallel or opposed spins.", "Band gap (r²SCAN+D3): none, so it is a metal. The density of states at the Fermi level, averaged over about 0.1 eV, is 0.57 per eV per atom."]}, "run_times": {"this_calculation": ["r²SCAN+D3 single point, 9 runs (6 atoms): from 4 s (7×7×7 k-mesh, light settings) to 8 s (7×7×7 k-mesh, spin-polarised, light settings) on 4 vCPUs, summing to 48 s.", "r²SCAN+D3 single point, 3 runs (12 atoms, spin-polarised, light settings): from 6 s (256 k-points) to 8 s (216 k-points) on 16 vCPUs, summing to 20 s.", "r²SCAN+D3 relaxation (6 atoms, 7×7×7 k-mesh, 5 steps): 6 s on 4 vCPUs (AMD EPYC).", "r²SCAN+D3 single point with band energies (6 atoms, 432 k-points, bands at 72 k-points): 6 s on 4 vCPUs (AMD EPYC).", "s-dftd3, D3 dispersion energies at several volumes (6 atoms): 1 s on 4 vCPUs (AMD EPYC).", "Together these used 9.4 vCPU-minutes."]}}